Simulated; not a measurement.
{"formula": "La3RuCu", "space_group": "P-1", "property": "Mössbauer parameters", "of": {"nucleus": "99Ru"}, "method": {"name": "r²SCAN", "program": "dft", "known_error": "In our tests its isomer shifts missed 11 measured ones by 0.06 mm/s on average, of a range of 1.9."}, "notes": ["The parameters are for atoms at rest. Velocities are for the γ ray of 89.4 keV. The coupling is eQVzz, for the excited level's tabulated quadrupole moment Q of +231 mb (Stone, IAEA, INDC(NDS)-0833, 2021).", "The isomer shift is against Ru metal, from the density at the nucleus by a straight line that is fitted to the measured shifts of 11 sites. Four of those are complex ions, which we calculated in salts of our own choice. We haven't compared this nucleus's calculated couplings with measured ones.", "Where the asymmetry is near 1, the signs and Vzz's axis say little."], "structure": {"cell": {"a": 5.976, "b": 6.936, "c": 7.492, "alpha": 72.42, "beta": 83.98, "gamma": 68.41}, "sites": [["La", "2i", 0.0489, 0.4274, 0.2912], ["La", "2i", 0.2553, 0.791, 0.922], ["La", "2i", 0.3983, 0.841, 0.374], ["Ru", "2i", 0.098, 0.1329, 0.6035], ["Cu", "2i", 0.2921, 0.175, 0.9764]], "relaxed_in": "r²SCAN", "starting_structure": "a calculated one from the Alexandria database"}, "values": {"sites": {"Ru": {"isomer_shift_mm_per_s": 0.01, "quadrupole_coupling_mm_per_s": -1.02, "Vzz_1e21_V_per_m2": -13.2, "asymmetry": 0.92, "Vzz_axis": "at 85° to its shortest bond (to La)"}}}, "ground_state": {"method": "r²SCAN", "program": "dft", "energy_above_hull_meV_per_atom": 64, "magnetic_order": "none"}, "notes_on_the_results": {"notes": ["By Löwdin's projections, Ru's d orbitals hold 7.50 electrons, and dxy + dx²−y² − (dxz + dyz)/2 − dz² is −0.03, with z along the axis of Vzz. These counts move charge from anions to cations, so they compare only between sites with like neighbours, and to about 0.03 electron. A positive imbalance makes Vzz more positive, but uneven p orbitals, which aren't counted, often outweigh it."]}, "run_times": {"this_property": ["r²SCAN single point with electric field gradients, 2 runs (10 atoms): 75 s (756 k-points) and 2.1 min (1,540 k-points) on 16 vCPUs (Intel Xeon).", "r²SCAN single point (10 atoms, 360 k-points): 65 s on 16 vCPUs (Intel Xeon).", "Together these used 71 vCPU-minutes."]}}